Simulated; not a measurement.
{"formula": "Cd2SbBr", "space_group": "I-42d", "property": "orbital make-up of the electronic states", "method": {"name": "r²SCAN+rVV10, with Löwdin's projections of the states", "program": "our DFT code", "known_error": "In our tests on 61 crystals, our DFT code and VASP agreed within 0.05 eV on a centre and 1 point on a share nine times in ten, but another choice of orbitals often changes a share by 10 to 60% of itself, and typically moves a centre by 0.1 eV, or by 0.3 for an early metal's d and 0.7 for a metal's p."}, "notes": ["Our DFT code projects the states on free atoms' orbitals, made orthogonal by Löwdin's method, and our own script averages over energy, so counts and shares are approximate.", "A shell's centre is the mean energy of the middle 80% of its filled states, over all its element's atoms, and its marks are the means around their 10% and 90% points. Its count includes its share of the bonds, so a formally empty shell has one too.", "In our tests against measurement (in arXiv:1505.05245 and arXiv:2007.11150), r²SCAN put the d states of Zn and Cd 1.6 to 3.2 eV too high.", "Energies are from the valence-band top, and states are counted down to −17 eV. A shell may have gaps between its marks, so its centre is a mean and needn't be a level. Weight in a distant band can pull a mark far out, and the centre too.", "The shares of the highest filled and the lowest empty state are means over any states that are degenerate with them. Those within 0.3 eV can differ, since a flatter band nearby can outweigh that state.", "These states are calculated without spin–orbit coupling, which would split Br 4p and Sb 5p.", "The remaining notes are on the crystal's structure and ground state.", "Without spin–orbit coupling, a narrow gap in r²SCAN+rVV10 of a compound of Sb, Te, Hg or Tl can be too wide as well as too narrow."], "caution": "Some of these results are doubtful; see the notes after them.", "structure": {"cell": {"a": 6.318, "c": 13.671}, "sites": [["Cd", "8d", 0.2238, 0.25, 0.125], ["Sb", "4a", 0, 0, 0], ["Br", "4b", 0, 0, 0.5]], "relaxed_in": "r²SCAN+rVV10", "starting_structure": "a calculated one from the Alexandria database"}, "values": {"filled_shells": {"Cd 4d": {"electrons_per_atom": 10.0, "centre_eV": -8.26, "lower_mark_eV": -8.5, "upper_mark_eV": -7.9}, "Sb 5s": {"electrons_per_atom": 1.8, "centre_eV": -8.44, "lower_mark_eV": -9.6, "upper_mark_eV": -5.2}, "Sb 5p": {"electrons_per_atom": 4.5, "centre_eV": -1.22, "lower_mark_eV": -4.0, "upper_mark_eV": -0.1}, "Br 4p": {"electrons_per_atom": 5.7, "centre_eV": -3.53, "lower_mark_eV": -4.5, "upper_mark_eV": -1.8}}, "shares_within_0.3_eV_of_the_valence_band_top_percent": {"Sb 5p": 83, "Br 4p": 6, "Cd 4d": 3, "the rest": 9}, "shares_within_0.3_eV_of_the_conduction_band_bottom_percent": {"Sb 5s": 20, "Sb 5p": 8, "Br 4p": 2, "Cd 4d": 1, "the rest": 69}, "shares_of_the_highest_filled_state_percent": {"Sb 5p": 87, "Cd 4d": 3, "Br 4p": 3, "the rest": 7}, "shares_of_the_lowest_empty_state_percent": {"Sb 5s": 24, "the rest": 76}}, "ground_state": {"method": "r²SCAN+rVV10", "program": "our DFT code", "energy_above_hull_meV_per_atom": 77, "magnetic_order": "none"}, "notes_on_the_results": {"notes": ["At the conduction-band bottom the band is so light that few k-points lie near it, so the shares within 0.3 eV of it may be off by 10 points.", "The rest of the states lies in shells that aren't named, such as most elements' outer s, or in no orbital, as between the atoms. At the conduction-band bottom it is so large that the named shells are a poor description. Most metals' empty p shells aren't projected on, so their neighbours' counts and shares take in part of that weight."]}, "run_times": {"this_property": ["Our DFT code, r²SCAN+rVV10 single point with density of states (8 atoms, 5×5×5 k-mesh, 10×10×10 k-mesh for the density of states): 42 s on 16 vCPUs (Intel Xeon)."]}}